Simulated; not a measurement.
{"formula": "Mg5O(OH)8", "space_group": "P-3m1", "property": "orbital make-up of the electronic states", "method": {"name": "r²SCAN+rVV10, with Löwdin's projections of the states", "program": "our DFT code", "known_error": "In our tests on 61 crystals, our DFT code and VASP agreed within 0.05 eV on a centre and 1 point on a share nine times in ten, but another choice of orbitals often changes a share by 10 to 60% of itself, and typically moves a centre by 0.1 eV, or by 0.3 for an early metal's d and 0.7 for a metal's p."}, "notes": ["Our DFT code projects the states on free atoms' orbitals, made orthogonal by Löwdin's method, and our own script averages over energy, so counts and shares are approximate.", "A shell's centre is the mean energy of the middle 80% of its filled states, over all its element's atoms, and its marks are the means around their 10% and 90% points. Its count includes its share of the bonds, so a formally empty shell has one too.", "What a shell has below the lowest energy that is counted, as in the 2s bands of N, O and F, is left out, so its count can be short.", "Energies are from the valence-band top, and states are counted down to −12 eV. A shell may have gaps between its marks, so its centre is a mean and needn't be a level. Weight in a distant band can pull a mark far out, and the centre too.", "The shares of the highest filled and the lowest empty state are means over any states that are degenerate with them. Those within 0.3 eV can differ, since a flatter band nearby can outweigh that state.", "The remaining notes are on the crystal's structure and ground state.", "The gap in r²SCAN+rVV10 is typically 20 to 30% too narrow, by our tests."], "caution": "Some of these results are doubtful; see the notes after them.", "structure": {"cell": {"a": 3.101, "c": 21.171}, "sites": [["Mg", "1a", 0, 0, 0], ["Mg", "2c", 0, 0, 0.2188], ["Mg", "2d", "1/3", "2/3", 0.4431], ["O", "1b", 0, 0, 0.5], ["O", "2d", "1/3", "2/3", 0.0494], ["O", "2d", "1/3", "2/3", 0.268], ["O", "2d", "1/3", "2/3", 0.606], ["O", "2d", "1/3", "2/3", 0.8306], ["H", "2d", "1/3", "2/3", 0.0947], ["H", "2d", "1/3", "2/3", 0.3133], ["H", "2d", "1/3", "2/3", 0.6514], ["H", "2d", "1/3", "2/3", 0.876]], "relaxed_in": "r²SCAN+rVV10", "starting_structure": "a calculated one from the Materials Project"}, "values": {"filled_shells": {"O 2p": {"electrons_per_atom": 5.3, "centre_eV": -2.61, "lower_mark_eV": -6.1, "upper_mark_eV": -0.8}, "H 1s": {"electrons_per_atom": 0.3, "centre_eV": -5.8, "lower_mark_eV": -6.8, "upper_mark_eV": -3.9}}, "shares_within_0.3_eV_of_the_valence_band_top_percent": {"O 2p": 98, "the rest": 2}, "shares_within_0.3_eV_of_the_conduction_band_bottom_percent": {"H 1s": 29, "O 2p": 7, "the rest": 64}, "shares_of_the_highest_filled_state_percent": {"O 2p": 99, "the rest": 1}, "shares_of_the_lowest_empty_state_percent": {"H 1s": 28, "O 2p": 4, "the rest": 68}}, "ground_state": {"method": "r²SCAN+rVV10", "program": "our DFT code", "energy_above_hull_meV_per_atom": 10, "magnetic_order": "none"}, "notes_on_the_results": {"notes": ["The rest of the states lies in shells that aren't named, such as most elements' outer s, or in no orbital, as between the atoms. At the conduction-band bottom it is so large that the named shells are a poor description. Most metals' empty p shells aren't projected on, so their neighbours' counts and shares take in part of that weight."]}, "run_times": {"this_property": ["Our DFT code, r²SCAN+rVV10 single point with density of states (22 atoms, 243 k-points, 1,323-point k-mesh for the density of states): 13 s on 16 vCPUs (Intel Xeon)."]}}